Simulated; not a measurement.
{"formula": "Nb2Co2AlSb", "space_group": "I-42d", "property": "phonon spectrum", "method": {"name": "harmonic phonons by finite displacements in r²SCAN", "program": "The DFT code for the forces and phonopy 4.13 for the interpolation, with our own scripts for the force constants and sums", "known_error": "In our tests of r²SCAN on insulators without moments, the highest optical frequency at Γ, without any longitudinal shift, was typically 1.3% from the measured one (91 crystals) and the entropy at 298 K 1.2% (62), with nine in ten within about 6 and 4%, but one soft polar mode was 30% too low."}, "notes": ["The force constants are from frozen waves at 4 distinct wavevectors, on a superlattice that is at least 11 Å across.", "The LO–TO splitting is from Born charges and ε∞ found by perturbation theory with r²SCAN.", "The sums over the modes are given whether or not the crystal survives to each temperature, and leave out anharmonicity and thermal expansion.", "An instability between the calculated wavevectors could be missed, as could a weak one to a uniform strain.", "The Debye temperature is that of a Debye spectrum with the same mean frequency, and can lie far from the usual one, which rests on the sound waves.", "The dispersion's lines are in the reciprocal axes of the conventional cell, and run from Γ up to the wave that doubles the primitive cell. A point with * is interpolated, which is least sure for the lowest branches, and can make a real mode imaginary. At ζ = 0 the longitudinal modes have their shift for that direction.", "Wavevectors q are in the reciprocal axes of the conventional cell.", "The values leave out spin–orbit coupling.", "The remaining notes are on the crystal's structure and ground state.", "r²SCAN puts the magnetic metals Cr, Fe and Co too low in energy beside many of their compounds, so one that has been made can seem unstable, most of all where that element is among its competing phases.", "In an intermetallic compound, boride, carbide or silicide of a transition metal, the gap in r²SCAN can be too wide as well as too narrow."], "values": {"has_imaginary_modes": false, "highest_frequency_cm-1": 360, "optical_frequencies_at_gamma_cm-1": [113, 113, 113, 125, 125, 148, 148, 178, 198, 202, 204, 204, 206, 214, 214, 239, 240, 248, 248, 249, 259, 259, 270, 270, 271, 280, 292, 325, 325, 333, 333, 340, 358], "frequencies_at_zone_boundary_cm-1": {"q = (0, 0, 1)": [85, 85, 85, 85, 124, 124, 127, 127, 135, 135, 166, 166, 193, 193, 208, 208, 221, 221, 238, 238, 240, 240, 259, 259, 263, 263, 290, 290, 307, 307, 320, 320, 334, 334, 358, 358], "q = (1/2, 0, 1/2)": [92, 99, 105, 114, 120, 135, 140, 161, 164, 166, 169, 175, 188, 189, 211, 213, 223, 228, 234, 234, 238, 240, 253, 254, 255, 258, 279, 283, 287, 294, 316, 328, 330, 343, 345, 355], "q = (1/2, 1/2, 0)": [111, 111, 141, 141, 147, 147, 156, 156, 178, 178, 188, 188, 194, 194, 199, 199, 223, 223, 230, 230, 233, 233, 255, 255, 258, 258, 284, 284, 285, 285, 317, 317, 318, 318, 351, 351]}, "dispersion_cm-1": {"(ζ, 0, 0)": {"ζ = 0": [0, 0, 0, 113, 113, 113, 125, 125, 148, 148, 178, 198, 202, 204, 205, 206, 214, 214, 239, 240, 248, 249, 250, 259, 267, 270, 271, 280, 292, 304, 325, 328, 333, 340, 350, 358], "ζ = 1/2*": [86, 88, 107, 118, 119, 136, 143, 151, 164, 173, 174, 185, 191, 191, 202, 211, 217, 227, 229, 239, 239, 244, 250, 251, 257, 259, 280, 287, 289, 290, 314, 326, 332, 345, 346, 355], "ζ = 1": [85, 85, 85, 85, 124, 124, 127, 127, 135, 135, 166, 166, 193, 193, 208, 208, 221, 221, 238, 238, 240, 240, 259, 259, 263, 263, 290, 290, 307, 307, 320, 320, 334, 334, 358, 358]}, "(ζ, ζ, 0)": {"ζ = 0": [0, 0, 0, 113, 113, 113, 125, 125, 148, 148, 178, 198, 202, 204, 205, 206, 214, 214, 239, 240, 248, 249, 250, 259, 267, 270, 271, 280, 292, 304, 325, 328, 333, 340, 350, 358], "ζ = 1/4*": [66, 76, 116, 120, 134, 138, 142, 143, 163, 164, 167, 179, 194, 201, 204, 219, 219, 221, 227, 238, 243, 243, 253, 255, 261, 263, 275, 280, 285, 300, 320, 322, 329, 337, 346, 356], "ζ = 1/2": [111, 111, 141, 141, 147, 147, 156, 156, 178, 178, 188, 188, 194, 194, 199, 199, 223, 223, 230, 230, 233, 233, 255, 255, 258, 258, 284, 284, 285, 285, 317, 317, 318, 318, 351, 351]}, "(0, 0, ζ)": {"ζ = 0": [0, 0, 0, 113, 113, 113, 125, 125, 148, 148, 178, 198, 202, 204, 204, 206, 214, 214, 239, 240, 248, 248, 259, 259, 264, 270, 270, 271, 292, 319, 325, 325, 333, 333, 349, 358], "ζ = 1/2*": [47, 47, 90, 107, 107, 125, 125, 128, 140, 140, 151, 172, 206, 206, 208, 212, 224, 224, 225, 233, 247, 247, 258, 258, 267, 267, 275, 282, 297, 316, 322, 322, 334, 334, 353, 359], "ζ = 1": [85, 85, 85, 85, 124, 124, 127, 127, 135, 135, 166, 166, 193, 193, 208, 208, 221, 221, 238, 238, 240, 240, 259, 259, 263, 263, 290, 290, 307, 307, 320, 320, 334, 334, 358, 358]}}, "density_of_states": {"bin_width_cm-1": 20, "percent_of_modes": [0, 0, 1, 1, 2, 6, 8, 7, 7, 6, 8, 11, 12, 5, 8, 4, 7, 6]}, "mean_frequency_cm-1": 223, "mean_frequency_by_element_cm-1": {"Nb": 193, "Co": 236, "Al": 307, "Sb": 169}, "debye_temperature_of_the_mean_frequency_K": 427, "widest_gap_cm-1": 0, "zero_point_energy_meV_per_atom": 41.4, "vibrational_free_energy_meV_per_atom": {"50 K": 41, "100 K": 39, "200 K": 27, "298 K": 4, "600 K": -106, "1000 K": -311}, "vibrational_entropy_J_per_K_mol_atoms": {"50 K": 1.3, "100 K": 6.3, "200 K": 17.6, "298 K": 26.2, "600 K": 42.6, "1000 K": 55.2}, "isochoric_heat_capacity_J_per_K_mol_atoms": {"50 K": 3.5, "100 K": 11.9, "200 K": 20.0, "298 K": 22.5, "600 K": 24.3, "1000 K": 24.7}, "isochoric_specific_heat_at_298_K_J_per_g_K": 0.298, "mean_on_site_force_constant_N_per_m": {"Nb": 226, "Co": 205, "Al": 156, "Sb": 230}, "rms_displacement_along_one_axis_at_298_K_Å": {"Nb": 0.058, "Co": 0.059, "Al": 0.068, "Sb": 0.059}, "rms_displacement_along_one_axis_at_0_K_Å": {"Nb": 0.033, "Co": 0.037, "Al": 0.047, "Sb": 0.031}, "rms_displacement_by_axis_at_298_K_Å": {"Nb": {"c": 0.058, "perpendicular to c": 0.058}, "Co": {"c": 0.06, "perpendicular to c": 0.059}, "Al": {"c": 0.066, "perpendicular to c": 0.069}, "Sb": {"c": 0.06, "perpendicular to c": 0.058}}}, "structure": {"cell": {"a": 5.827, "c": 11.654}, "sites": [["Nb", "8c", 0, 0, 0.2434], ["Co", "8d", 0.2448, 0.25, 0.125], ["Al", "4a", 0, 0, 0], ["Sb", "4b", 0, 0, 0.5]], "relaxed_in": "r²SCAN", "starting_structure": "a calculated one from the Open Quantum Materials Database"}, "ground_state": {"method": "r²SCAN", "program": "dft", "energy_above_hull_meV_per_atom": 40, "magnetic_order": "none"}, "notes_on_the_results": {"notes": ["The optical frequencies at Γ are without the shift of the longitudinal modes, which takes none above the highest.", "The zone's boundary is listed only where a wave doubles the cell. The softest mode there has 46% of its kinetic energy on Sb, 34% on Nb and 19% on Co, and moves the atoms mostly perpendicular to c. Sb moves furthest.", "The spectrum has no gap wider than 6 cm⁻¹."]}, "run_times": {"this_property": ["r²SCAN single point (12 atoms, 256 k-points): 30 s on 4 vCPUs (AMD EPYC).", "r²SCAN single point, 45 runs: from 20 s (12 atoms, 256 k-points) to 62 s (24 atoms, 128 k-points) on 16 vCPUs, summing to 32 min.", "r²SCAN DFPT permittivity and Born charges with their ground state (12 atoms, 147 k-points, further k-points of its own for the field's response): 47 s on 16 vCPUs (AMD EPYC).", "phonopy, phonon spectrum and thermal properties from given force constants (12 atoms): 4 s on 4 vCPUs (AMD EPYC).", "phonopy, phonon density of states from given force constants (12 atoms): 2 s on 4 vCPUs (Intel Xeon).", "phonopy, phonon dispersion from given force constants (12 atoms): 1 s on 4 vCPUs (Intel Xeon).", "Together these used 8.8 vCPU-hours."]}}